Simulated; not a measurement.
{"series": "addition to dangling bonds, as the reaction changes (crystal: 4H-SiC; face: (000-1) with bilayer steps; cover of the other sites: H; at an atom of a step's edge and a top atom bonded to it (bare Si and bare C))", "what_changes": "the reaction", "about": "These values are gathered from the members' own records, and the series may have further members that aren't given here. A pair of members is compared in the methods that have both. The methods disagree on it if two put it in opposite orders, each by more than any stated margin, and it's otherwise too close to tell if one is within that margin. Signs are counted likewise. A percentage is null where the mean size is within the margin. Agreement between methods doesn't show that they're right.", "quantities": [{"quantity": "the barrier from the lowest earlier minimum on the surface to the saddle, in eV", "methods_and_checks": [{"for": ["C₂H₂(g) → C₂H₂*", "C₂H₄(g) → C₂H₄*", "N₂(g) → N₂*", "SiHCl(g) → SiHCl*", "SiH₂(g) → SiH₂*"], "about": "Plane-wave PAW DFT on slabs in the DFT code, with no zero-point terms. A learned potential proposed the structures, r²SCAN+rVV10 converged them, and any other method is a single point on those. This sort of step missed our check against measurements. Against the measured activation energy of acetylene's sticking on Si(001), with zero-point terms added and the lowest of our mechanisms, r²SCAN+rVV10 was 0.50 eV too low (311% of its size). On the same structures the error was 0.48 eV (302%) in HSE06-D3(BJ), 0.41 eV (255%) in rev-vdW-DF2, 0.01 eV (6%) in RPBE. An apparent activation energy of sticking is only a rough measure of the saddle's energy from the gas. RPBE has no dispersion term, so can put a state that dispersion binds, as it does a large adsorbed molecule, far too high. The methods' agreement is therefore also counted without it."}, {"for": ["SiCl₂(g) → SiCl₂*"], "about": "Plane-wave PAW DFT on slabs in the DFT code, with no zero-point terms. A learned potential proposed the structures, r²SCAN+rVV10 converged them, and any other method is a single point on those. This sort of step missed our check against measurements. Against the measured activation energy of acetylene's sticking on Si(001), with zero-point terms added and the lowest of our mechanisms, r²SCAN+rVV10 was 0.50 eV too low (311% of its size). On the same structures the error was 0.48 eV (302%) in HSE06-D3(BJ), 0.41 eV (255%) in rev-vdW-DF2, 0.01 eV (6%) in RPBE. An apparent activation energy of sticking is only a rough measure of the saddle's energy from the gas. RPBE has no dispersion term, so can put a state that dispersion binds, as it does a large adsorbed molecule, far too high. The methods' agreement is therefore also counted without it. A value “on a cluster” is a hybrid's on the slab, corrected to the named method on a cluster that is cut from it, and so isn't independent of that hybrid's."}], "members": [{"member": "C₂H₂(g) → C₂H₂*", "r²SCAN+rVV10": 0.16, "HSE06-D3(BJ)": 0.18, "rev-vdW-DF2": 0.19, "RPBE": 0.33, "ωB97M-V": 0.27}, {"member": "C₂H₄(g) → C₂H₄*", "r²SCAN+rVV10": 0.1, "HSE06-D3(BJ)": 0.1, "rev-vdW-DF2": 0.13, "RPBE": 0.28, "ωB97M-V": 0.17}, {"member": "N₂(g) → N₂*", "r²SCAN+rVV10": 1.13, "HSE06-D3(BJ)": 1.25, "rev-vdW-DF2": 1.05, "RPBE": 1.29, "ωB97M-V": 1.53}, {"member": "SiCl₂(g) → SiCl₂*", "note": "A path with no barrier was found."}, {"member": "SiHCl(g) → SiHCl*", "note": "A path with no barrier was found."}, {"member": "SiH₂(g) → SiH₂*", "note": "A path with no barrier was found."}], "agreement": {"margin": 0.03, "all methods but RPBE": {"on_each_member's_sign": {"agree": 3, "disagree": 0}, "on_each_pair's_order": {"agree": 3, "disagree": 0}}, "all methods": {"on_each_member's_sign": {"agree": 3, "disagree": 0}, "on_each_pair's_order": {"agree": 3, "disagree": 0}}, "HSE06-D3(BJ) against r²SCAN+rVV10": {"on_each_member's_sign": {"agree": 3, "disagree": 0}, "on_each_pair's_order": {"agree": 3, "disagree": 0}, "mean_difference": 0.0467, "mean_absolute_difference_as_percent_of_the_mean_size": 10.1, "mean_absolute_difference_in_changes_between_members_as_percent_of_their_mean_size": 11.7}, "rev-vdW-DF2 against r²SCAN+rVV10": {"on_each_member's_sign": {"agree": 3, "disagree": 0}, "on_each_pair's_order": {"agree": 3, "disagree": 0}, "mean_difference": -0.00667, "mean_absolute_difference_as_percent_of_the_mean_size": 10.1, "mean_absolute_difference_in_changes_between_members_as_percent_of_their_mean_size": 10.7}, "ωB97M-V against r²SCAN+rVV10": {"on_each_member's_sign": {"agree": 3, "disagree": 0}, "on_each_pair's_order": {"agree": 3, "disagree": 0}, "mean_difference": 0.193, "mean_absolute_difference_as_percent_of_the_mean_size": 41.7, "mean_absolute_difference_in_changes_between_members_as_percent_of_their_mean_size": 32.0}, "RPBE against r²SCAN+rVV10": {"on_each_member's_sign": {"agree": 3, "disagree": 0}, "on_each_pair's_order": {"agree": 3, "disagree": 0}, "mean_difference": 0.17, "mean_absolute_difference_as_percent_of_the_mean_size": 36.7, "mean_absolute_difference_in_changes_between_members_as_percent_of_their_mean_size": 1.9}}}, {"quantity": "the largest rise on the whole way from the reactants to the products, any desorption included, in eV", "methods_and_checks": [{"for": ["C₂H₂(g) → C₂H₂*", "C₂H₄(g) → C₂H₄*", "N₂(g) → N₂*", "SiHCl(g) → SiHCl*", "SiH₂(g) → SiH₂*"], "about": "Plane-wave PAW DFT on slabs in the DFT code, with no zero-point terms. A learned potential proposed the structures, r²SCAN+rVV10 converged them, and any other method is a single point on those. This sort of step missed our check against measurements. Against the measured activation energy of acetylene's sticking on Si(001), with zero-point terms added and the lowest of our mechanisms, r²SCAN+rVV10 was 0.50 eV too low (311% of its size). On the same structures the error was 0.48 eV (302%) in HSE06-D3(BJ), 0.41 eV (255%) in rev-vdW-DF2, 0.01 eV (6%) in RPBE. An apparent activation energy of sticking is only a rough measure of the saddle's energy from the gas. RPBE has no dispersion term, so can put a state that dispersion binds, as it does a large adsorbed molecule, far too high. The methods' agreement is therefore also counted without it."}, {"for": ["SiCl₂(g) → SiCl₂*"], "about": "Plane-wave PAW DFT on slabs in the DFT code, with no zero-point terms. A learned potential proposed the structures, r²SCAN+rVV10 converged them, and any other method is a single point on those. This sort of step missed our check against measurements. Against the measured activation energy of acetylene's sticking on Si(001), with zero-point terms added and the lowest of our mechanisms, r²SCAN+rVV10 was 0.50 eV too low (311% of its size). On the same structures the error was 0.48 eV (302%) in HSE06-D3(BJ), 0.41 eV (255%) in rev-vdW-DF2, 0.01 eV (6%) in RPBE. An apparent activation energy of sticking is only a rough measure of the saddle's energy from the gas. RPBE has no dispersion term, so can put a state that dispersion binds, as it does a large adsorbed molecule, far too high. The methods' agreement is therefore also counted without it. A value “on a cluster” is a hybrid's on the slab, corrected to the named method on a cluster that is cut from it, and so isn't independent of that hybrid's."}], "members": [{"member": "C₂H₂(g) → C₂H₂*", "r²SCAN+rVV10": 0.16, "HSE06-D3(BJ)": 0.18, "rev-vdW-DF2": 0.19, "RPBE": 0.44, "ωB97M-V": 0.27}, {"member": "C₂H₄(g) → C₂H₄*", "r²SCAN+rVV10": 0.1, "HSE06-D3(BJ)": 0.1, "rev-vdW-DF2": 0.13, "RPBE": 0.46, "ωB97M-V": 0.17}, {"member": "N₂(g) → N₂*", "r²SCAN+rVV10": 1.13, "HSE06-D3(BJ)": 1.25, "rev-vdW-DF2": 1.05, "RPBE": 1.4, "ωB97M-V": 1.53}, {"member": "SiCl₂(g) → SiCl₂*", "note": "A path with no barrier was found. The rise from the adsorbed complex is unknown."}, {"member": "SiHCl(g) → SiHCl*", "note": "No saddle was found. Its own record lists a doubt. ", "r²SCAN+rVV10": 0.0}, {"member": "SiH₂(g) → SiH₂*", "note": "No saddle was found. Its own record lists a doubt.", "r²SCAN+rVV10": 0.0}], "agreement": {"margin": 0.03, "all methods but RPBE": {"on_each_member's_sign": {"agree": 3, "disagree": 0}, "on_each_pair's_order": {"agree": 3, "disagree": 0}}, "all methods": {"on_each_member's_sign": {"agree": 3, "disagree": 0}, "on_each_pair's_order": {"agree": 2, "disagree": 0, "too_close_to_tell": 1}}, "HSE06-D3(BJ) against r²SCAN+rVV10": {"on_each_member's_sign": {"agree": 3, "disagree": 0}, "on_each_pair's_order": {"agree": 3, "disagree": 0}, "mean_difference": 0.0467, "mean_absolute_difference_as_percent_of_the_mean_size": 10.1, "mean_absolute_difference_in_changes_between_members_as_percent_of_their_mean_size": 11.7}, "rev-vdW-DF2 against r²SCAN+rVV10": {"on_each_member's_sign": {"agree": 3, "disagree": 0}, "on_each_pair's_order": {"agree": 3, "disagree": 0}, "mean_difference": -0.00667, "mean_absolute_difference_as_percent_of_the_mean_size": 10.1, "mean_absolute_difference_in_changes_between_members_as_percent_of_their_mean_size": 10.7}, "ωB97M-V against r²SCAN+rVV10": {"on_each_member's_sign": {"agree": 3, "disagree": 0}, "on_each_pair's_order": {"agree": 3, "disagree": 0}, "mean_difference": 0.193, "mean_absolute_difference_as_percent_of_the_mean_size": 41.7, "mean_absolute_difference_in_changes_between_members_as_percent_of_their_mean_size": 32.0}, "RPBE against r²SCAN+rVV10": {"on_each_member's_sign": {"agree": 3, "disagree": 0}, "on_each_pair's_order": {"agree": 2, "disagree": 0, "too_close_to_tell": 1}, "mean_difference": 0.303, "mean_absolute_difference_as_percent_of_the_mean_size": 65.5, "mean_absolute_difference_in_changes_between_members_as_percent_of_their_mean_size": 8.7}}}, {"quantity": "the saddle's energy from the gas, in eV", "methods_and_checks": [{"for": ["C₂H₂(g) → C₂H₂*", "C₂H₄(g) → C₂H₄*", "N₂(g) → N₂*", "SiHCl(g) → SiHCl*", "SiH₂(g) → SiH₂*"], "about": "Plane-wave PAW DFT on slabs in the DFT code, with no zero-point terms. A learned potential proposed the structures, r²SCAN+rVV10 converged them, and any other method is a single point on those. This sort of step missed our check against measurements. Against the measured activation energy of acetylene's sticking on Si(001), with zero-point terms added and the lowest of our mechanisms, r²SCAN+rVV10 was 0.50 eV too low (311% of its size). On the same structures the error was 0.48 eV (302%) in HSE06-D3(BJ), 0.41 eV (255%) in rev-vdW-DF2, 0.01 eV (6%) in RPBE. An apparent activation energy of sticking is only a rough measure of the saddle's energy from the gas. RPBE has no dispersion term, so can put a state that dispersion binds, as it does a large adsorbed molecule, far too high. The methods' agreement is therefore also counted without it."}, {"for": ["SiCl₂(g) → SiCl₂*"], "about": "Plane-wave PAW DFT on slabs in the DFT code, with no zero-point terms. A learned potential proposed the structures, r²SCAN+rVV10 converged them, and any other method is a single point on those. This sort of step missed our check against measurements. Against the measured activation energy of acetylene's sticking on Si(001), with zero-point terms added and the lowest of our mechanisms, r²SCAN+rVV10 was 0.50 eV too low (311% of its size). On the same structures the error was 0.48 eV (302%) in HSE06-D3(BJ), 0.41 eV (255%) in rev-vdW-DF2, 0.01 eV (6%) in RPBE. An apparent activation energy of sticking is only a rough measure of the saddle's energy from the gas. RPBE has no dispersion term, so can put a state that dispersion binds, as it does a large adsorbed molecule, far too high. The methods' agreement is therefore also counted without it. A value “on a cluster” is a hybrid's on the slab, corrected to the named method on a cluster that is cut from it, and so isn't independent of that hybrid's."}], "members": [{"member": "C₂H₂(g) → C₂H₂*", "r²SCAN+rVV10": -0.22, "HSE06-D3(BJ)": -0.28, "rev-vdW-DF2": -0.16, "RPBE": 0.44, "ωB97M-V": -0.17}, {"member": "C₂H₄(g) → C₂H₄*", "r²SCAN+rVV10": -0.26, "HSE06-D3(BJ)": -0.33, "rev-vdW-DF2": -0.19, "RPBE": 0.46, "ωB97M-V": -0.25}, {"member": "N₂(g) → N₂*", "r²SCAN+rVV10": 0.96, "HSE06-D3(BJ)": 1.04, "rev-vdW-DF2": 0.9, "RPBE": 1.4, "ωB97M-V": 1.32}, {"member": "SiCl₂(g) → SiCl₂*", "note": "A path with no barrier was found."}, {"member": "SiHCl(g) → SiHCl*", "note": "A path with no barrier was found."}, {"member": "SiH₂(g) → SiH₂*", "note": "A path with no barrier was found."}], "agreement": {"margin": 0.03, "all methods but RPBE": {"on_each_member's_sign": {"agree": 3, "disagree": 0}, "on_each_pair's_order": {"agree": 2, "disagree": 0, "too_close_to_tell": 1}}, "all methods": {"on_each_member's_sign": {"agree": 1, "disagree": 2}, "on_each_pair's_order": {"agree": 2, "disagree": 0, "too_close_to_tell": 1}}, "HSE06-D3(BJ) against r²SCAN+rVV10": {"on_each_member's_sign": {"agree": 3, "disagree": 0}, "on_each_pair's_order": {"agree": 3, "disagree": 0}, "mean_difference": -0.0167, "mean_absolute_difference_as_percent_of_the_mean_size": 14.6, "mean_absolute_difference_in_changes_between_members_as_percent_of_their_mean_size": 12.3}, "rev-vdW-DF2 against r²SCAN+rVV10": {"on_each_member's_sign": {"agree": 3, "disagree": 0}, "on_each_pair's_order": {"agree": 2, "disagree": 0, "too_close_to_tell": 1}, "mean_difference": 0.0233, "mean_absolute_difference_as_percent_of_the_mean_size": 13.2, "mean_absolute_difference_in_changes_between_members_as_percent_of_their_mean_size": 10.7}, "ωB97M-V against r²SCAN+rVV10": {"on_each_member's_sign": {"agree": 3, "disagree": 0}, "on_each_pair's_order": {"agree": 3, "disagree": 0}, "mean_difference": 0.14, "mean_absolute_difference_as_percent_of_the_mean_size": 29.2, "mean_absolute_difference_in_changes_between_members_as_percent_of_their_mean_size": 28.7}, "RPBE against r²SCAN+rVV10": {"on_each_member's_sign": {"agree": 1, "disagree": 2}, "on_each_pair's_order": {"agree": 2, "disagree": 0, "too_close_to_tell": 1}, "mean_difference": 0.607, "mean_absolute_difference_as_percent_of_the_mean_size": 126.4, "mean_absolute_difference_in_changes_between_members_as_percent_of_their_mean_size": 23.0}}}, {"quantity": "the adsorption energy, in eV", "methods_and_checks": [{"for": ["C₂H₂(g) → C₂H₂*", "C₂H₄(g) → C₂H₄*", "N₂(g) → N₂*"], "about": "Plane-wave PAW DFT on slabs in the DFT code, with no zero-point terms. A learned potential proposed the structures, r²SCAN+rVV10 converged them, and any other method is a single point on those. This sort of step missed our check against measurements. Against the measured activation energy of acetylene's sticking on Si(001), with zero-point terms added and the lowest of our mechanisms, r²SCAN+rVV10 was 0.50 eV too low (311% of its size). On the same structures the error was 0.48 eV (302%) in HSE06-D3(BJ), 0.41 eV (255%) in rev-vdW-DF2, 0.01 eV (6%) in RPBE. An apparent activation energy of sticking is only a rough measure of the saddle's energy from the gas. RPBE has no dispersion term, so can put a state that dispersion binds, as it does a large adsorbed molecule, far too high. The methods' agreement is therefore also counted without it."}, {"for": ["SiCl₂(g) → SiCl₂*"], "about": "Plane-wave PAW DFT on slabs in the DFT code, with no zero-point terms. A learned potential proposed the structures, r²SCAN+rVV10 converged them, and any other method is a single point on those. This sort of step missed our check against measurements. Against the measured activation energy of acetylene's sticking on Si(001), with zero-point terms added and the lowest of our mechanisms, r²SCAN+rVV10 was 0.50 eV too low (311% of its size). On the same structures the error was 0.48 eV (302%) in HSE06-D3(BJ), 0.41 eV (255%) in rev-vdW-DF2, 0.01 eV (6%) in RPBE. An apparent activation energy of sticking is only a rough measure of the saddle's energy from the gas. RPBE has no dispersion term, so can put a state that dispersion binds, as it does a large adsorbed molecule, far too high. The methods' agreement is therefore also counted without it. A value “on a cluster” is a hybrid's on the slab, corrected to the named method on a cluster that is cut from it, and so isn't independent of that hybrid's."}], "members": [{"member": "C₂H₂(g) → C₂H₂*", "r²SCAN+rVV10": -0.39, "HSE06-D3(BJ)": -0.46, "rev-vdW-DF2": -0.35, "RPBE": 0.11, "ωB97M-V": -0.44}, {"member": "C₂H₄(g) → C₂H₄*", "r²SCAN+rVV10": -0.36, "HSE06-D3(BJ)": -0.43, "rev-vdW-DF2": -0.32, "RPBE": 0.18, "ωB97M-V": -0.42}, {"member": "N₂(g) → N₂*", "r²SCAN+rVV10": -0.17, "HSE06-D3(BJ)": -0.21, "rev-vdW-DF2": -0.15, "RPBE": 0.11, "ωB97M-V": -0.21}, {"member": "SiCl₂(g) → SiCl₂*", "note": "The gas was only found bound by one of the step's own new bonds."}], "agreement": {"margin": 0.03, "all methods but RPBE": {"on_each_member's_sign": {"agree": 3, "disagree": 0}, "on_each_pair's_order": {"agree": 2, "disagree": 0, "too_close_to_tell": 1}}, "all methods": {"on_each_member's_sign": {"agree": 0, "disagree": 3}, "on_each_pair's_order": {"agree": 0, "disagree": 1, "too_close_to_tell": 2}}, "HSE06-D3(BJ) against r²SCAN+rVV10": {"on_each_member's_sign": {"agree": 3, "disagree": 0}, "on_each_pair's_order": {"agree": 2, "disagree": 0, "too_close_to_tell": 1}, "mean_difference": -0.06, "mean_absolute_difference_as_percent_of_the_mean_size": 19.6, "mean_absolute_difference_in_changes_between_members_as_percent_of_their_mean_size": 13.6}, "rev-vdW-DF2 against r²SCAN+rVV10": {"on_each_member's_sign": {"agree": 3, "disagree": 0}, "on_each_pair's_order": {"agree": 2, "disagree": 0, "too_close_to_tell": 1}, "mean_difference": 0.0333, "mean_absolute_difference_as_percent_of_the_mean_size": 10.9, "mean_absolute_difference_in_changes_between_members_as_percent_of_their_mean_size": 9.1}, "ωB97M-V against r²SCAN+rVV10": {"on_each_member's_sign": {"agree": 3, "disagree": 0}, "on_each_pair's_order": {"agree": 2, "disagree": 0, "too_close_to_tell": 1}, "mean_difference": -0.05, "mean_absolute_difference_as_percent_of_the_mean_size": 16.3, "mean_absolute_difference_in_changes_between_members_as_percent_of_their_mean_size": 9.1}, "RPBE against r²SCAN+rVV10": {"on_each_member's_sign": {"agree": 0, "disagree": 3}, "on_each_pair's_order": {"agree": 0, "disagree": 1, "too_close_to_tell": 2}, "mean_difference": 0.44, "mean_absolute_difference_as_percent_of_the_mean_size": 143.5, "mean_absolute_difference_in_changes_between_members_as_percent_of_their_mean_size": 118.2}}}, {"quantity": "the reaction energy, in eV", "methods_and_checks": [{"for": ["C₂H₂(g) → C₂H₂*", "C₂H₄(g) → C₂H₄*", "N₂(g) → N₂*", "SiHCl(g) → SiHCl*", "SiH₂(g) → SiH₂*"], "about": "Plane-wave PAW DFT on slabs in the DFT code, with no zero-point terms. A learned potential proposed the structures, r²SCAN+rVV10 converged them, and any other method is a single point on those. This sort of step missed our check against measurements. Against the measured activation energy of acetylene's sticking on Si(001), with zero-point terms added and the lowest of our mechanisms, r²SCAN+rVV10 was 0.50 eV too low (311% of its size). On the same structures the error was 0.48 eV (302%) in HSE06-D3(BJ), 0.41 eV (255%) in rev-vdW-DF2, 0.01 eV (6%) in RPBE. An apparent activation energy of sticking is only a rough measure of the saddle's energy from the gas. RPBE has no dispersion term, so can put a state that dispersion binds, as it does a large adsorbed molecule, far too high. The methods' agreement is therefore also counted without it."}, {"for": ["SiCl₂(g) → SiCl₂*"], "about": "Plane-wave PAW DFT on slabs in the DFT code, with no zero-point terms. A learned potential proposed the structures, r²SCAN+rVV10 converged them, and any other method is a single point on those. This sort of step missed our check against measurements. Against the measured activation energy of acetylene's sticking on Si(001), with zero-point terms added and the lowest of our mechanisms, r²SCAN+rVV10 was 0.50 eV too low (311% of its size). On the same structures the error was 0.48 eV (302%) in HSE06-D3(BJ), 0.41 eV (255%) in rev-vdW-DF2, 0.01 eV (6%) in RPBE. An apparent activation energy of sticking is only a rough measure of the saddle's energy from the gas. RPBE has no dispersion term, so can put a state that dispersion binds, as it does a large adsorbed molecule, far too high. The methods' agreement is therefore also counted without it. A value “on a cluster” is a hybrid's on the slab, corrected to the named method on a cluster that is cut from it, and so isn't independent of that hybrid's."}], "members": [{"member": "C₂H₂(g) → C₂H₂*", "r²SCAN+rVV10": -2.83, "HSE06-D3(BJ)": -3.02, "rev-vdW-DF2": -2.7, "RPBE": -2.14, "ωB97M-V": -2.81}, {"member": "C₂H₄(g) → C₂H₄*", "r²SCAN+rVV10": -2.43, "HSE06-D3(BJ)": -2.62, "rev-vdW-DF2": -2.29, "RPBE": -1.58, "ωB97M-V": -2.53}, {"member": "N₂(g) → N₂*", "r²SCAN+rVV10": 0.85, "HSE06-D3(BJ)": 0.83, "rev-vdW-DF2": 0.77, "RPBE": 1.3, "ωB97M-V": 1.08}, {"member": "SiCl₂(g) → SiCl₂*", "r²SCAN+rVV10": -2.56, "HSE06-D3(BJ)": -2.73, "rev-vdW-DF2": -2.21, "RPBE": -1.56, "ωB97M-V on a cluster": -2.37}, {"member": "SiHCl(g) → SiHCl*", "note": "Other bonds changed too, so its value isn't this step's."}, {"member": "SiH₂(g) → SiH₂*", "note": "Its own record lists a doubt.", "r²SCAN+rVV10": -3.49, "HSE06-D3(BJ)": -3.59, "rev-vdW-DF2": -3.18, "RPBE": -2.73, "ωB97M-V": -3.23}], "agreement": {"margin": 0.03, "all methods but RPBE and ωB97M-V on a cluster": {"on_each_member's_sign": {"agree": 5, "disagree": 0}, "on_each_pair's_order": {"agree": 9, "disagree": 1}}, "all methods": {"on_each_member's_sign": {"agree": 5, "disagree": 0}, "on_each_pair's_order": {"agree": 9, "disagree": 1}}, "HSE06-D3(BJ) against r²SCAN+rVV10": {"on_each_member's_sign": {"agree": 5, "disagree": 0}, "on_each_pair's_order": {"agree": 10, "disagree": 0}, "mean_difference": -0.134, "mean_absolute_difference_as_percent_of_the_mean_size": 5.5, "mean_absolute_difference_in_changes_between_members_as_percent_of_their_mean_size": 4.7}, "rev-vdW-DF2 against r²SCAN+rVV10": {"on_each_member's_sign": {"agree": 5, "disagree": 0}, "on_each_pair's_order": {"agree": 9, "disagree": 1}, "mean_difference": 0.17, "mean_absolute_difference_as_percent_of_the_mean_size": 8.3, "mean_absolute_difference_in_changes_between_members_as_percent_of_their_mean_size": 11.5}, "ωB97M-V against r²SCAN+rVV10": {"on_each_member's_sign": {"agree": 4, "disagree": 0}, "on_each_pair's_order": {"agree": 6, "disagree": 0}, "mean_difference": 0.103, "mean_absolute_difference_as_percent_of_the_mean_size": 6.4, "mean_absolute_difference_in_changes_between_members_as_percent_of_their_mean_size": 9.6}, "RPBE against r²SCAN+rVV10": {"on_each_member's_sign": {"agree": 5, "disagree": 0}, "on_each_pair's_order": {"agree": 9, "disagree": 0, "too_close_to_tell": 1}, "mean_difference": 0.75, "mean_absolute_difference_as_percent_of_the_mean_size": 30.8, "mean_absolute_difference_in_changes_between_members_as_percent_of_their_mean_size": 13.9}}}]}